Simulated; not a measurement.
{"formula": "SrAg2O4", "space_group": "I4_1/a", "property": "Seebeck coefficient against doping and temperature", "of": {"carriers": "electrons"}, "method": {"name": "Boltzmann equation at a constant relaxation time, on r²SCAN's bands with spin–orbit coupling", "program": "The DFT code and BoltzTraP2 26.3.1", "known_error": "In our only tests with gaps over 1 eV in r²SCAN, on three oxides and TiCoSb, whose gaps reach 2.2 eV, it fell short of all 14 measured coefficients, typically by a third."}, "notes": ["BoltzTraP2 interpolated the bands from 180 k-points that symmetry leaves distinct, and misses further points near the edges by about 1 meV.", "Each mass is that of one parabolic band with as many electrons and the same conductivity or Seebeck coefficient. Those are of the electrons alone, and count the undoped crystal's own among them.", "The values without an axis are for grains of all orientations side by side.", "While one sign of carrier conducts, the coefficient depends on how the relaxation time changes with energy, and not on its length. The second set of values has scattering in proportion to the density of states, which in doped crystals missed measurements by more, nearly always falling short, and sometimes had the wrong sign.", "The highest power factor is sought among the dopings of 10¹⁷ to 10²¹ per cm³ that give the coefficient the carriers' own sign, and leave the Fermi level within 0.5 eV of the gap.", "Doping only moves the Fermi level in the static crystal's bands, which is crude at 10²¹ per cm³. Phonon drag and polarons are left out, and whether the crystal can be so doped or so heated isn't calculated.", "The remaining notes are on the crystal's structure and ground state.", "In our tests on oxides and fluorides of Cu or Ag that is beyond divalent, the gap in r²SCAN was typically 45 to 65% narrower than HSE06's, which may itself be too wide."], "caution": "Some of these results are doubtful; see the notes after them.", "values": {"net_doping_per_cm3": [1e+18, 1e+19, 1e+20, 1e+21], "seebeck_coefficient_microvolt_per_K": {"300 K": [-655, -457, -260, -85], "600 K": [-725, -527, -329, -138], "900 K": [-627, -562, -366, -170]}, "seebeck_coefficient_with_scattering_by_density_of_states_microvolt_per_K": {"300 K": [-626, -428, -232, -56], "600 K": [-688, -490, -292, -98], "900 K": [-684, -525, -328, -131]}, "seebeck_coefficient_by_axis_microvolt_per_K": {"a": {"300 K": [-648, -450, -253, -78], "600 K": [-714, -515, -317, -124], "900 K": [-630, -548, -352, -155]}, "c": {"300 K": [-698, -499, -300, -114], "600 K": [-771, -572, -374, -178], "900 K": [-617, -602, -406, -208]}}, "conductivity_over_relaxation_time_1e18_per_ohm_m_s": {"300 K": [0.0098, 0.098, 0.97, 9.1], "600 K": [0.0088, 0.088, 0.87, 7.9], "900 K": [0.0093, 0.072, 0.71, 6.4]}, "conductivity_over_relaxation_time_by_axis_1e18_per_ohm_m_s": {"a": {"300 K": [0.013, 0.13, 1.2, 11], "600 K": [0.01, 0.1, 1.0, 8.9], "900 K": [0.01, 0.081, 0.8, 6.9]}, "c": {"300 K": [0.0042, 0.042, 0.44, 5.8], "600 K": [0.0054, 0.054, 0.55, 6.0], "900 K": [0.0072, 0.055, 0.55, 5.5]}}, "undoped_seebeck_coefficient_microvolt_per_K": {"900 K": -289}, "undoped_seebeck_coefficient_with_scattering_by_density_of_states_microvolt_per_K": {"900 K": -649}, "undoped_seebeck_coefficient_by_axis_microvolt_per_K": {"a": {"900 K": -336}, "c": {"900 K": -169}}, "undoped_conductivity_over_relaxation_time_1e18_per_ohm_m_s": {"900 K": 0.0051}, "undoped_conductivity_over_relaxation_time_by_axis_1e18_per_ohm_m_s": {"a": {"900 K": 0.0055}, "c": {"900 K": 0.0043}}, "undoped_carriers_of_each_sign_per_cm3": {"900 K": 4.9e+17}, "fermi_level_above_the_conduction_band_bottom_eV": {"300 K": [-0.14, -0.08, -0.01, 0.09], "600 K": [-0.33, -0.21, -0.08, 0.07], "900 K": [-0.52, -0.36, -0.18, 0.03]}, "conductivity_mass_in_electron_masses": {"300 K": [2.9, 2.9, 2.9, 3.1], "600 K": [3.2, 3.2, 3.2, 3.6], "900 K": [3.9, 3.9, 3.9, 4.4]}, "seebeck_mass_in_electron_masses": {"300 K": [3.5, 3.5, 3.4, 3.0], "600 K": [3.0, 3.0, 3.0, 2.7], "900 K": [2.7, 2.7, 2.7, 2.5]}, "highest_power_factor_over_relaxation_time_1e10_W_per_m_K2_s": {"300 K": 8.4, "600 K": 16, "900 K": 19}, "doping_at_that_power_factor_per_cm3": {"300 K": 4e+20, "600 K": 6e+20, "900 K": 8e+20}, "seebeck_coefficient_at_that_power_factor_microvolt_per_K": {"300 K": -157, "600 K": -175, "900 K": -186}, "gap_of_these_bands_eV": 1.32}, "structure": {"origin_choice": 2, "cell": {"a": 6.143, "c": 10.2}, "sites": [["Ag", "8c", 0, 0, 0], ["Sr", "4b", 0, 0.25, 0.625], ["O", "16f", 0.1436, 0.0315, 0.8248]], "relaxed_in": "r²SCAN", "starting_structure": "a calculated one from the Open Quantum Materials Database"}, "ground_state": {"method": "r²SCAN", "program": "dft", "energy_above_hull_meV_per_atom": 0, "magnetic_order": "none"}, "notes_on_the_results": {"notes": ["The undoped crystal's own electrons and holes change the coefficient by 10 μV/K or more up to 10¹⁸ per cm³ at 900 K, and the second set's often at heavier doping and lower temperature too. Those values hang on the gap, and on giving electrons and holes the same relaxation time. r²SCAN usually makes a gap too narrow. HSE06 gives these bands a gap of 2.47 eV.", "The bands have a gap of 1.32 eV, against a gap of 1.32 eV without spin–orbit coupling.", "Within 0.3 eV of their bottom, the conduction bands have minima at Γ (one valley).", "The undoped values hang on the gap, and the coefficient above all on the assumption that electrons and holes have the same relaxation time. At 300 and 600 K the gap is too wide for the sums to give them."]}, "run_times": {"this_property": ["r²SCAN+SOC single point with band energies, 2 runs (14 atoms, 4×4×4 k-mesh): 24 s (bands at 34 k-points) and 44 s (bands at 186 k-points) on 16 vCPUs.", "BoltzTraP2, band interpolation and Boltzmann transport (14 atoms, 17 bands, 180 irreducible k-points): 8 s on 4 vCPUs (AMD EPYC).", "BoltzTraP2, band interpolation and search for valleys (14 atoms, 17 bands, 180 irreducible k-points): 3 s on 4 vCPUs (AMD EPYC).", "Together these used 19 vCPU-minutes."]}}